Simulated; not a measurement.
{"formula": "BiFeO3", "space_group": "R3c", "property": "the elastic constants, and the bulk, shear and Young's moduli", "method": {"name": "small strains, starting from the crystal as relaxed in r²SCAN+D3", "program": "our DFT code", "run_in": "r²SCAN+D3", "as_run": ["Our DFT code strained the relaxed crystal, in r²SCAN+D3."], "by_quantity": ["bulk modulus: r²SCAN+D3, Hill's mean"], "in_general": "The cell is strained slightly along each independent direction, its atoms are relaxed, and the elastic constants are read from the stresses, in the ground state's own method and magnetic order. The moduli are Hill's means for a dense polycrystal at 0 K. They say how a perfect crystal gives at first, and nothing of when it yields or breaks. Our DFT code, VASP or ABINIT gives the forces and stresses, and our own scripts fit the constants to them. Outside our DFT code they also relax the atoms, and they correct VASP's stress for its cutoff."}, "notes": ["Our DFT code strained the relaxed crystal, in r²SCAN+D3."], "caution": "Some of these results are doubtful; see the notes after them.", "values": {"bulk_modulus_in_GPa": 118, "shear_modulus_in_GPa": 42, "Young's_modulus_in_GPa": 112}, "structure": {"cell": {"a": 5.561, "c": 13.768}, "sites": [["Bi", "6a", 0, 0, 0], ["Fe", "6a", 0, 0, 0.2233], ["O", "18b", 0.1077, 0.3513, 0.2871]], "relaxed_in": "r²SCAN+D3", "starting_structure": "a measured one from the Crystallography Open Database"}, "notes_on_the_results": {"notes": ["Elastic constants in GPa (atoms relaxed under strains of about 1%, x along a and y in the plane of a and b): C₁₁ = 234, C₁₂ = 130, C₁₃ = 55.3, C₃₃ = 161, C₄₄ = 38.1, C₁₄ = 26.7.", "A polycrystal, by Hill's mean: bulk modulus 118 GPa, shear modulus 41.7 GPa, Young's modulus 112 GPa, Poisson's ratio 0.34. The crystal is so anisotropic that the mean is only a rough guide, since Reuss's and Voigt's bounds put the shear modulus between 32.0 and 51.5 GPa."]}, "run_times": {"this_calculation": ["Our DFT code, r²SCAN+D3 relaxation in a fixed cell for the elastic constants, 5 runs (10 atoms, 196 k-points, spin-polarised): from 8 s (1 step) to 97 s (5 steps) on 16 vCPUs, summing to 4.3 min."]}}